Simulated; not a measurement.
{"formula": "CsCl4", "space_group": "P2_1/c", "property": "spin–orbit splittings at the band edges", "method": {"name": "r²SCAN with spin–orbit coupling", "program": "dft", "known_error": "In our tests on 11 semiconductors with no atom heavier than tellurium, r²SCAN's split-off energies were typically 5% under the measured ones (in Carrier and Wei, arXiv:cond-mat/0403409), while its gaps are usually too narrow, and its spin splittings have had only one test against measurement (Sakano et al., arXiv:1205.3005)."}, "notes": ["The bands, and so the gap, were made self-consistent with spin–orbit coupling, with no atom moved.", "The crystal has an inversion, which with time reversal keeps every level twofold, so no band's spins are split.", "Coordinates of k are in the reciprocal axes of the conventional cell.", "The remaining notes are on the crystal's structure and ground state.", "DFT overbinds the Cl₃⁻ ion. In our test of the free ion, Cl⁻ and Cl₂ bind by 1.07 eV in CCSD(T), but by 1.50 in r²SCAN and 1.29 in HSE06. So a crystal that holds it can seem more stable than it is, by about that difference for each ion. In our tests on three salts of Br₃⁻ and I₃⁻, which are measured from the solid halogens, r²SCAN and HSE06 differed by under 0.1 eV, against 0.6 to 0.7 for those of F₃⁻.", "The gap of a halide in r²SCAN+rVV10 is typically 25 to 35% too narrow, by our tests."], "values": {"r²SCAN_gap_without_the_coupling_eV": 2.81, "r²SCAN_gap_with_the_coupling_eV": 2.8, "valence_top_at": "zone-boundary point k = (0.5, 0, 0)", "conduction_bottom_at": "near k = (0.25, 0.4, −0.27)", "valence_spin_splitting_meV": 0, "valence_spin_splitting_coefficient_α_eV_Å": 0, "conduction_spin_splitting_meV": 0, "conduction_spin_splitting_coefficient_α_eV_Å": 0}, "structure": {"cell": {"a": 8.849, "b": 7.517, "c": 10.198, "beta": 114.35}, "sites": [["Cs", "4e", 0.2215, 0.1428, 0.3052], ["Cl", "4e", 0.0507, 0.6261, 0.9985], ["Cl", "4e", 0.1792, 0.5431, 0.4631], ["Cl", "4e", 0.3704, 0.7027, 0.3952], ["Cl", "4e", 0.4627, 0.1341, 0.6703]], "relaxed_in": "r²SCAN+rVV10", "starting_structure": "a guess, made by putting other elements into another crystal's structure, and relaxing or resizing it with learned potentials"}, "ground_state": {"method": "r²SCAN+rVV10", "program": "dft", "energy_above_hull_meV_per_atom": 1, "magnetic_order": "none"}, "notes_on_the_results": {"notes": ["Without the coupling, neither edge is a threefold level that lies clear of the other bands, so no split-off energy is given."]}, "run_times": {"this_property": ["r²SCAN single point (20 atoms, 3×3×3 k-mesh): 33 s on 4 vCPUs (Intel Xeon).", "r²SCAN single point (20 atoms, 72 k-points): 19 s on 16 vCPUs (Intel Xeon).", "r²SCAN single point with band energies, 3 runs (20 atoms, 3×3×3 k-mesh): from 9 s (bands at 57 k-points) to 19 s (bands at 71 k-points) on 16 vCPUs, summing to 44 s.", "r²SCAN+SOC single point with band energies (20 atoms, 3×3×3 k-mesh, with a search for the band edges over many further k-points): 14 s on 16 vCPUs (AMD EPYC).", "Together these used 23 vCPU-minutes."]}}